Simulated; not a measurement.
{"formula": "Sc2TaCo3", "space_group": "Cmmm", "property": "magnetic ground state among collinear orders", "method": {"name": "r²SCAN", "program": "dft", "known_error": "On metals of V to Ni other than oxides and halides in our tests, it told rightly whether a magnet has a net moment or is an antiferromagnet in 82 of 96, made strong magnets' net moments 14% too large on average, and gave moments to 13 of 22 that have no magnetic order. Its competing phases and elements may have used one too. Put on one zero, their energies agreed within 0.13 meV per atom in nine of ten, but about one magnetic run in fifty ended in another state."}, "notes": ["The moments are spins alone, and a site's is that within a sphere whose radius is about 0.4 of its atom's shortest bond.", "A label such as Co1 counts that element's sites, in the structure's order.", "The values with spin–orbit coupling rest on a further run, with no atom moved and the spins started along c. All the others leave it out.", "The polarisation is averaged over about 0.1 eV.", "Moments that are too large can reverse the polarisation's sign, as they do in iron.", "In our tests r²SCAN made most magnetic metals' net moments too large, a few by over half. A weak moment can be several times too large, and even a large one may not be real."], "caution": "Some of these results are doubtful; see the notes after them.", "structure": {"cell": {"a": 4.413, "b": 13.314, "c": 3.093}, "sites": [["Sc", "4i", 0, 0.3319, 0], ["Ta", "2a", 0, 0, 0], ["Co", "2c", 0.5, 0, 0.5], ["Co", "4j", 0, 0.155, 0.5]], "relaxed_in": "r²SCAN", "starting_structure": "a calculated one from the Alexandria database"}, "values": {"magnetic_order": "ferromagnetic", "kind_of_order_is_decided_in_this_method": true, "net_moment_μB_per_formula_unit": 2.16, "magnetisation_T": 0.28, "site_moments_μB": {"Sc": -0.26, "Ta": -0.22, "Co1": 1.35, "Co2": 1.27}, "spin_polarisation_at_fermi_level_percent": 60, "with_spin_orbit": {"sizes_of_spin_moments_μB": {"Sc": 0.26, "Ta": 0.22, "Co": 1.29}, "net_spin_moment_μB_per_formula_unit": 2.09}, "without_it_on_the_same_k_points": {"sizes_of_spin_moments_μB": {"Sc": 0.26, "Ta": 0.23, "Co": 1.29}, "net_spin_moment_μB_per_formula_unit": 2.06}, "list_of_orders": [{"order": "parallel spins", "energy_meV_per_magnetic_atom": 0}, {"order": "spins opposed in none of the Co1–Co2 pairs at 3.02 Å, half of the Co1–Co1 pairs at 3.09 Å, none of the Co2–Co2 pairs at 3.36 Å and none of the Co1–Co2 pairs at 4.59 Å", "energy_meV_per_magnetic_atom": 54}, {"order": "spins opposed in none of the Co1–Co2 pairs at 3.02 Å, all of the Co1–Co1 pairs at 3.09 Å, none of the Co2–Co2 pairs at 3.36 Å and none of the Co1–Co2 pairs at 4.59 Å", "energy_meV_per_magnetic_atom": 74}, {"order": "spins opposed in all of the Co1–Co2 pairs at 3.02 Å, none of the Co1–Co1 pairs at 3.09 Å, none of the Co2–Co2 pairs at 3.36 Å and all of the Co1–Co2 pairs at 4.59 Å", "energy_meV_per_magnetic_atom": 110}]}, "ground_state": {"method": "r²SCAN", "program": "dft", "energy_above_hull_meV_per_atom": 0}, "notes_on_the_results": {"notes": ["By their coarse meshes of k-points, the list's energies can be several meV off.", "The opposed moments on Sc are too small to count in the order's name, and over 0.5 μB they would make it ferrimagnetic.", "This is the lowest state found from 14 collinear starts. The list's distances and energies, per Co, are from rougher runs with fewer k-points, on the structure relaxed from parallel spins. With the two compared states relaxed and with the full k-points, the best other state of short period lies 69 meV per Co higher. An order that turns over less often, as with two layers up and two down, lies closer to parallel spins, at +54 meV per Co in the rougher runs, but isn't counted as the best other state. The list leaves out further states, from +79 up."]}}